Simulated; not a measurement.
{"formula": "CsOs2O6", "space_group": "Fd-3m", "property": "relaxed structure and ground state", "method": {"name": "optB88-vdW", "program": "VASP 6.6.1", "in_general": "The crystal is relaxed with density functional theory in VASP, a plane-wave PAW code, using optB88-vdW, a nonlocal van der Waals functional, with spin. DFT starts from a learned potential's guess (PET-MAD or PET-OMat) where that lies near the starting structure, and from the starting structure too where the guess goes far. A few collinear magnetic orders are tried wherever a moment survives, and the relaxation keeps the starting symmetry unless such an order lowers it. All this is at 0 K, for perfectly ordered crystals, without zero-point energy, spin–orbit coupling or a Hubbard U. VASP gives the energies, forces and stresses, and our own optimiser moves the atoms and the cell, with the stress corrected for the finite cutoff."}, "structure": {"origin_choice": 2, "cell": {"a": 10.217}, "sites": [["Cs", "8a", 0.125, 0.125, 0.125], ["Os", "16d", 0.5, 0.5, 0.5], ["O", "48f", 0.4354, 0.125, 0.125]], "relaxed_in": "optB88-vdW", "starting_structure": "a calculated one from the Materials Project", "before_relaxation": {"space_group": "Fd-3m", "origin_choice": 2, "cell": {"a": 10.191}, "sites": [["Cs", "8a", 0.125, 0.125, 0.125], ["Os", "16d", 0.5, 0.5, 0.5], ["O", "48f", 0.436, 0.125, 0.125]]}}, "values": {"volume_Å3_per_atom": 14.81, "density_g_per_cm3": 7.59, "formation_energy_eV_per_atom": -1.469, "band_gap_eV": 0.0, "magnetic_order": "none"}, "notes_on_the_results": {"notes": ["Relaxed CsOs₂O₆: space group Fd-3m, 18 atoms in the primitive cell, 14.81 Å³ per atom, 7.59 g/cm³", "Neighbours: Cs has 18 O (6 at 3.17 and 12 at 3.66 Å). Os has 6 O at 1.92 Å [OsO₆ octahedron]. O has 2 Os at 1.92 Å (140° apart) and 3 Cs (1 at 3.17 and 2 at 3.66 Å). The shortest Os–Os distance is 3.61 Å.", "Formation energy: −1.469 eV per atom, from bcc Cs (space group Im-3m), hcp Os (space group P6_3/mmc) and O₂ molecules.", "Magnetism: no moments. No lower state came from starting with parallel or opposed spins.", "Band gap (optB88-vdW): none, so it is a metal. The density of states at the Fermi level, averaged over about 0.1 eV, is 0.33 per eV per atom."]}, "run_times": {"this_calculation": ["VASP, optB88-vdW single point, 7 runs: from 32 s (18 atoms, 16 k-points, spin-polarised, light settings) to 4.6 min (36 atoms, 32 k-points, spin-polarised, light settings) on 32 vCPUs, summing to 14 min.", "The learned potential PET-OMat, finite-difference Hessian to precondition DFT's relaxation (18 atoms): 8 s on 4 vCPUs (AMD EPYC).", "VASP, optB88-vdW relaxation (18 atoms, 4×4×4 k-mesh, 3 steps): 99 s on 32 vCPUs (AMD EPYC).", "VASP, optB88-vdW single point with band energies (18 atoms, 6×6×6 k-mesh, bands at 32 k-points): 1.7 min on 32 vCPUs (AMD EPYC).", "Together these used 9.3 vCPU-hours."]}}